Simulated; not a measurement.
{"formula": "Ti2AlN", "space_group": "P6_3/mmc", "property": "sound speeds, the Debye temperature, and rough estimates of the thermal conductivity", "method": {"name": "Christoffel's equation for sound, starting from the crystal as relaxed in revPBE+D3", "program": "dft", "run_in": "revPBE+D3", "by_quantity": ["Debye temperature, longitudinal speed of sound, transverse speed of sound: revPBE+D3, from the elastic constants"], "in_general": "The elastic constants, from strained cells in the ground state's own method, give the speeds and the Debye temperature. Cahill's model gives the conductivity of a glass, and Slack's formula a rough one for the crystal, with no scattering calculated and the anharmonicity guessed from Poisson's ratio. In our test on 51 measured crystals, with r²SCAN's elastic constants, Slack's was typically off by a factor of 2.6, either way. The ground state's own program gives the stresses. Our own scripts fit the elastic constants to them, and apply the published formulas."}, "values": {"longitudinal_sound_speed_of_a_polycrystal_in_km/s": 8.87, "shear_sound_speed_of_a_polycrystal_in_km/s": 5.49, "Debye_mean_of_the_sound_speeds_in_km/s": 6.05, "highest_sound_speed_in_any_direction_in_km/s": 9.03, "lowest_sound_speed_in_any_direction_in_km/s": 5.12, "acoustic_impedance_of_a_polycrystal_in_MRayl": 40.2, "Debye_temperature_from_the_elastic_constants_in_K": 775, "least_lattice_thermal_conductivity_at_300_K_by_Cahill's_model_in_W/(m_K)": 1.46, "lattice_thermal_conductivity_at_300_K_by_Slack's_formula_in_W/(m_K)": null}, "structure": {"cell": {"a": 2.936, "c": 13.412}, "sites": [["Ti", "4f", "1/3", "2/3", 0.5869], ["Al", "2c", "1/3", "2/3", 0.25], ["N", "2a", 0, 0, 0]], "relaxed_in": "revPBE+D3", "starting_structure": "a calculated one from the Materials Project"}, "notes_on_the_results": {"notes": ["Sound, from the elastic constants by the DFT code's revPBE+D3: in a polycrystal 8.87 km/s lengthwise and 5.49 in shear, from a bulk modulus of 175 GPa, a shear modulus of 136 GPa and a density of 4.53 g/cm³. Its acoustic impedance is 40.2 MRayl.", "The three waves' speeds in km/s are 8.76, 5.76 and 5.48 along a; 8.50, 5.76 and 5.76 along c. Over all directions they range from 5.12 to 9.03.", "Debye temperature: 775 K, from a mean speed of 6.05 km/s, which is over the single crystal's directions and weights the slowest waves most.", "Cahill's model gives 1.46 W/(m K) at 300 K for the conductivity that its lattice would have as a glass, which is roughly the least that it could have.", "In revPBE+D3 it is a metal, whose electrons carry and scatter heat, so Slack's estimate is left out."]}, "run_times": {"this_calculation": ["revPBE+D3 relaxation in a fixed cell for the elastic constants, 4 runs (8 atoms, 2,645 k-points): from 5 s (3 steps) to 55 s (5 steps) on 16 vCPUs, summing to 2.0 min."]}}